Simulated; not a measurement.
{"formula": "NaSr2TeO6", "space_group": "P2_1/c", "property": "Bader charges", "method": {"name": "r²SCAN, with Bader's analysis of the density", "program": "our DFT code", "known_error": "In our tests on over 100 crystals, our DFT code's and VASP's mean charges of an element differed by 0.01 e in the median, and by about 0.3 e at most, in perchlorates, where our DFT code's match a calculation with all the electrons."}, "notes": ["Sites are numbered by element in the order of the structure's list, and are given only where an element's atoms differ by 0.05 e or more.", "A Bader charge is not an oxidation state: in a salt it's usually smaller, and in an alloy it also counts how the atoms share the space.", "Our own script averages the atoms' charges, and gives any maximum of the density on a bond between two like atoms of a non-metal or metalloid to those atoms.", "Electrons between the atoms, as in an electride, count as an atom's unless the density has a maximum there.", "The values leave out spin–orbit coupling.", "The remaining notes are on the crystal's structure and ground state.", "Without a U, r²SCAN can turn an insulating oxide or halide with moments into a metal.", "r²SCAN can give a metal moments that are too large, or that the real one lacks, and can choose the wrong order."], "caution": "The crystal's structure or ground state is in some doubt; see the notes after the results.", "structure": {"cell": {"a": 5.763, "b": 5.954, "c": 9.9, "beta": 124.64}, "sites": [["Na", "2a", 0, 0, 0], ["Sr", "4e", 0.2319, 0.0507, 0.7462], ["Te", "2d", 0.5, 0, 0.5], ["O", "4e", 0.1955, 0.1841, 0.4627], ["O", "4e", 0.2708, 0.7368, 0.4519], ["O", "4e", 0.3573, 0.0289, 0.2727]], "relaxed_in": "r²SCAN", "starting_structure": "a calculated one from the Alexandria database"}, "values": {"mean_charges_e": {"Na": 0.88, "Sr": 1.65, "Te": 3.43, "O": -1.27}, "charges_of_unlike_sites_e": {"O1": -1.32, "O2": -1.23, "O3": -1.25}, "mean_basin_volumes_Å3": {"Na": 7.5, "Sr": 16.9, "Te": 8.2, "O": 15.1}}, "ground_state": {"method": "r²SCAN", "program": "our DFT code", "energy_above_hull_meV_per_atom": 55, "magnetic_order": "ferromagnetic", "kind_of_order_is_decided_in_this_method": false}, "notes_on_the_results": {"notes": ["The remaining notes are on the crystal's structure and ground state.", "The magnetic order is undecided, since the lowest states are too close to rank with confidence."]}, "run_times": {"this_property": ["Our DFT code, r²SCAN single point with Bader charges (20 atoms, 336 k-points, spin-polarised): 84 s on 16 vCPUs (Intel Xeon)."]}}